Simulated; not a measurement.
{"material": "amorphous Al₄₆Ta₃₈Hf₁₆ oxide", "nominal_atomic_percent": {"Al": 15.54, "Hf": 5.41, "O": 66.22, "Ta": 12.84}, "how_its_cells_were_made": "The learned potential PET-MAD-S 1.6 cooled 6 melts of about 99 atoms (starting temperature 4000 to 4500 K) at 87 to 98 K/ps, with its pressure corrected to DFT's, to 45% of their starting temperature, and then to 300 K in a few ps. VASP, in r²SCAN+rVV10 without spin, then relaxed each glass's atoms and volume at 0 K. Springs kept the hot anions from pairing. So fast a quench leaves more disorder than a real glass has, and the composition may really crystallise or unmix.", "cell": "Number 6 of 6. One cell's values scatter about the glass's.", "atoms_in_the_cell": {"Al": 15, "Hf": 5, "O": 65, "Ta": 13}, "structure": {"method": "A learned potential's quench, last relaxed in r²SCAN+rVV10 by our DFT code.", "cubic_cell_side_angstrom": 10.561, "positions_angstrom": {"Al": [[5.29, 7.49, 9.42], [8.09, 0.4, 3.19], [3.17, 10.13, 5.36], [9.14, 4.27, 5.89], [6.64, 2.24, 5.2], [2.66, 1.78, 7.84], [2.02, 2.05, 10.44], [3.68, 6.95, 5.63], [8.3, 9.13, 9.66], [4.09, 9.38, 7.63], [5.39, 0.37, 2.84], [4.35, 3.29, 1.72], [5.19, 5.37, 0.46], [4.86, 2.53, 9.35], [1.35, 5.74, 4.51]], "Hf": [[3.15, 6.85, 2.11], [2.57, 6.17, 8.95], [10.45, 3.63, 8.84], [7.72, 1.81, 8.29], [9.92, 1.26, 0.88]], "O": [[6.41, 6.79, 8.2], [0.38, 2.92, 0.24], [6.78, 8.25, 5.24], [8.22, 4.77, 9.59], [1.36, 5.71, 2.74], [8.23, 10.26, 8.28], [10.49, 5.22, 10.19], [4.29, 9.58, 1.94], [2.57, 4.35, 4.62], [1.71, 8.82, 1.85], [2.37, 1.68, 3.48], [5.8, 9.51, 7.39], [2.23, 6.04, 0.45], [10.41, 6.91, 1.22], [7.11, 1.09, 6.44], [4.32, 1.51, 1.96], [6.8, 6.15, 0.69], [5.16, 3.12, 5.33], [2.58, 3.43, 1.0], [0.11, 1.32, 5.0], [5.66, 7.32, 3.08], [8.09, 3.24, 4.71], [6.16, 1.43, 9.28], [4.25, 0.05, 4.15], [10.25, 8.3, 3.7], [3.24, 5.8, 6.9], [0.07, 4.43, 5.0], [8.62, 8.15, 6.93], [1.83, 9.92, 4.19], [1.52, 0.76, 1.06], [8.52, 10.19, 4.84], [6.62, 1.23, 3.8], [6.57, 8.72, 10.15], [1.63, 4.51, 8.49], [4.24, 5.15, 2.01], [9.15, 4.6, 1.58], [8.26, 7.86, 1.58], [7.77, 5.62, 3.43], [8.93, 7.47, 9.46], [9.81, 10.5, 2.66], [1.09, 7.51, 8.55], [2.3, 2.61, 6.22], [6.61, 3.72, 7.79], [9.18, 3.11, 7.26], [3.19, 0.24, 7.04], [6.17, 3.56, 2.45], [4.69, 7.39, 0.71], [3.43, 1.5, 9.57], [3.79, 8.19, 8.82], [6.86, 9.96, 2.26], [9.54, 9.81, 0.27], [5.04, 5.81, 5.3], [2.82, 6.94, 4.13], [4.02, 3.11, 7.84], [7.73, 5.48, 5.94], [0.76, 6.77, 5.81], [9.04, 1.89, 9.77], [8.49, 1.93, 2.15], [0.25, 9.3, 6.45], [4.51, 5.8, 9.45], [0.47, 3.26, 2.72], [5.13, 3.62, 0.13], [3.66, 8.59, 6.09], [1.15, 1.95, 8.75], [9.59, 5.55, 7.49]], "Ta": [[6.63, 6.52, 4.61], [10.48, 9.94, 4.79], [10.36, 7.37, 7.25], [0.95, 4.6, 1.22], [7.91, 3.76, 2.8], [7.49, 5.34, 7.94], [3.75, 3.99, 6.15], [2.76, 0.03, 2.45], [7.43, 9.62, 6.54], [6.35, 8.2, 1.53], [1.19, 2.76, 4.4], [10.34, 8.64, 1.84], [8.79, 6.17, 0.33]]}}, "density": {"method": "The volume that VASP's r²SCAN+rVV10 gave after the learned potential's quench.", "known_error": "It was 4% from the measured density (root mean square) in 45 oxide glasses and dense films.", "g_per_cm3": 6.61}, "thermal_conductivity": {"method": "Calculated by the harmonic theory of Allen and Feldman, in r²SCAN+rVV10 without spin, by our plane-wave PAW DFT code. That relaxed the cell's atoms again at its volume, to 0.003 eV/Å, and found its force constants by perturbation theory, at 500 eV and Γ. They were interpolated to 4×4×4 wavevectors, with the long-ranged forces of the Born charges. A mode's diffusivity sums its couplings to the others by the heat flux, and we gave that sum's delta function a Gaussian's standard deviation of 1.3 meV, which is four spacings of the lower half of the modes. The modes have Bose–Einstein statistics, and the structure is frozen at every temperature. Anharmonicity, the long free paths of sound waves, any electrons' heat and a film's interfaces are left out.", "known_error": "It usually reads low, and it failed its check on films. For about 55 bulk oxide glasses at room temperature, it gave a median 0.8 of the measured value, and 0.65 to 1.1 for eight in ten. About a quarter of those were measured as diffusivities, which we multiplied by our own heat capacities. For 19 oxide and nitride films the median was 0.8 too, but that range was 0.5 to 1.6, and it predicted the changes between one laboratory's films no better than assuming none. In–Zn and In–Ga–Zn oxides read 0.45 to 0.75, and no oxide of Hf or Zr could be checked. Other temperatures are nearly unchecked, and the cold values can be much lower still, as Si₃N₄'s was at 100 K.", "cautions": ["Some of these results are doubtful; see the notes after them."], "at_300_k_w_per_m_k": 0.802, "along_x_y_and_z_at_300_k_w_per_m_k": [0.798, 0.823, 0.783], "by_temperature_w_per_m_k": {"100 K": 0.355, "150 K": 0.514, "200 K": 0.638, "250 K": 0.732, "300 K": 0.802, "400 K": 0.893, "500 K": 0.947, "600 K": 0.98}, "notes_on_the_results": {"cautions": ["In this cell, some interpolated modes away from Γ are imaginary, and are left out."]}}, "dielectric_response": {"method": "Perturbation theory in r²SCAN+rVV10 by our DFT code, on a shifted 2×2×2 mesh, with the ions' part from the harmonic modes at Γ. One soft mode can dominate that part in a cell.", "known_error": "These weren't themselves checked against measurements. In 356 oxide cells both constants were a median 2% above those of a method in VASP, whose static constant erred by about 25% against measured oxides. That one was 1.6 to 1.8 times too high for five of nine films with much La or Zr, and only 0.4 to 0.6 of the four highest measured constants, those of Nb₂O₅, SrTa₂O₆, LaLuO₃ and a bismuth borate.", "electronic_dielectric_constant": 3.84, "static_dielectric_constant": 15.2, "mean_born_charges_e": {"Al": 3.02, "Hf": 4.92, "O": -2.22, "Ta": 5.73}}, "run_times": ["r²SCAN+rVV10 relaxation, perturbation theory with a field and Allen–Feldman sums in our DFT code (98 atoms): 409 s on 16 vCPUs (AMD EPYC)."]}